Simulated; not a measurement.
{"formula": "SrTaS3", "space_group": "Pnma", "property": "magnetic ground state among collinear orders", "method": {"name": "r²SCAN", "program": "dft", "known_error": "On metals with no moment on V to Ni or in an f shell in our tests, it told rightly whether a magnet has a net moment or is an antiferromagnet in 4 of 7, gave moments to 7 of 18 that have no magnetic order, and made weak magnets' moments several times too large. Its competing phases and elements may have used any of our builds. Put on one zero, their energies agreed within 0.13 meV per atom in nine of ten, but about one magnetic run in fifty ended in another state."}, "notes": ["The moments are spins alone, and a site's is that within a sphere whose radius is about 0.4 of its atom's shortest bond.", "The values with spin–orbit coupling rest on a further run, with no atom moved and the spins started along c. All the others leave it out.", "r²SCAN can give a metal moments that are too large, or that the real one lacks, and can choose the wrong order."], "caution": "Some of these results are doubtful; see the notes after them.", "structure": {"cell": {"a": 8.369, "b": 3.661, "c": 13.865}, "sites": [["Sr", "4c", 0.0672, 0.25, 0.1724], ["Ta", "4c", 0.3457, 0.25, 0.9451], ["S", "4c", 0.2156, 0.25, 0.7905], ["S", "4c", 0.3317, 0.25, 0.5059], ["S", "4c", 0.4694, 0.25, 0.1085]], "relaxed_in": "r²SCAN", "starting_structure": "a calculated one from the Alexandria database"}, "values": {"magnetic_order": "antiferromagnetic", "kind_of_order_is_decided_in_this_method": true, "net_moment_μB_per_formula_unit": 0.0, "site_moments_μB": {"Ta": [0.3, -0.3]}, "with_spin_orbit": {"sizes_of_spin_moments_μB": {"Ta": 0.2}}, "without_it_on_the_same_k_points": {"sizes_of_spin_moments_μB": {"Ta": 0.21}}, "list_of_orders": [{"order": "the ground state's order (spins opposed in none of the Ta–Ta pairs at 6.26 Å and all at 6.84 Å)", "energy_meV_per_magnetic_atom": -5.3}, {"order": "spins opposed in half of the Ta–Ta pairs at 6.26 Å and half at 6.84 Å", "energy_meV_per_magnetic_atom": -2.3}, {"order": "parallel spins", "energy_meV_per_magnetic_atom": 0}, {"order": "no moments", "energy_meV_per_magnetic_atom": 21}]}, "ground_state": {"method": "r²SCAN", "program": "dft", "energy_above_hull_meV_per_atom": 104}, "notes_on_the_results": {"notes": ["By their coarse meshes of k-points, the list's energies can be several meV off.", "Spins are parallel out to 6.26 Å, and opposed in all of the Ta–Ta pairs at 6.84 Å and in none at 7.32 Å. The spins form (100) layers 1.6 to 2.6 Å apart, two up and two down.", "This is the lowest state found from 11 collinear starts. The list's distances and energies, per Ta, are from rougher runs with fewer k-points, on the structure relaxed from parallel spins. With the full k-points, and relaxed only where that promised a gain, this state lies 5.3 meV per Ta below parallel spins. Relaxing this order promised next to no gain, so its structure is the one to which the parallel start relaxed."]}}